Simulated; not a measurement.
{"formula": "Sr7GeN6", "space_group": "Pbcn", "property": "point defect", "of": {"defect": "interstitial Sr"}, "method": {"name": "HSE06 supercell at one k-point, with the atoms held where r²SCAN left them after a search in PBEsol, and corrected for its size", "program": "VASP 6.6.1, with our DFT code for the band gap and the permittivities, and pydefect 0.10.1 for the correction"}, "notes": ["Charges from +2 to 0 were calculated, in a supercell of 112 atoms whose images lie 13.1 Å apart. There, at one mean-value k-point, away from Γ, VASP relaxed six defect structures with PBEsol, and then, with r²SCAN, the best at each charge that the defect held. A relaxation stops, often at its first step in the second functional, once it is predicted to gain under 4 meV more in the first or 8 meV in the second, and that gain is counted. One that runs out of steps may have up to 50 meV left. The size correction (after Kumagai and Oba) uses a static permittivity of 17 to 20 by axis.", "Only its likeliest places were calculated, so a lower one may have been missed. Only the nearest neighbours are listed, so longer bonds may be left out.", "A shallow level's depth isn't the hybrid's own, since the model takes its mass and permittivity from the study in r²SCAN.", "The remaining notes are on the crystal's structure and ground state.", "The gap in r²SCAN is typically 20 to 30% too narrow, by our tests."], "caution": "Some of these results are doubtful; see the notes after them.", "values": {"host_band_gap_eV": 2.15, "stable_charges": [2, 1, 0], "further_charges_may_be_stable": true, "transition_levels": [{"charges": "+2/+1", "above_valence_band_eV": 2.1, "below_conduction_band_eV": 0.05, "kind": "shallow donor"}, {"charges": "+1/0", "above_valence_band_eV": 2.14, "below_conduction_band_eV": 0.01, "kind": "shallow donor"}]}, "structure": {"cell": {"a": 11.555, "b": 6.565, "c": 13.832}, "sites": [["Sr", "4c", 0, 0.0624, 0.25], ["Sr", "8d", 0.0383, 0.2367, 0.5211], ["Sr", "8d", 0.205, 0.3914, 0.1228], ["Sr", "8d", 0.2253, 0.3555, 0.8741], ["Ge", "4c", 0, 0.5725, 0.25], ["N", "8d", 0.0448, 0.4043, 0.3559], ["N", "8d", 0.1264, 0.2572, 0.7091], ["N", "8d", 0.1661, 0.0945, 0.9975]], "relaxed_in": "r²SCAN", "starting_structure": "a measured one from the Crystallography Open Database"}, "ground_state": {"method": "r²SCAN", "program": "our DFT code", "energy_above_hull_meV_per_atom": 0, "magnetic_order": "none"}, "notes_on_the_results": {"notes": ["VASP then ran HSE06 on two of the defect's structures and on the perfect cell, with the atoms held. Those are the states that were stable in r²SCAN or might become so, and the hybrid hasn't tested any other charge. The valence-band top is the perfect cell's highest level, moved by r²SCAN's step from its k-point to the true top, and the gap of 2.2 eV is HSE06's by our DFT code.", "As the Fermi level rises through the gap, the defect's charge goes from +2 to +1, then 0. (+2/+1) is shallow: no deeper state of its electron was found, and a hydrogen-like model with a calculated band mass of 0.31 free-electron masses binds it by roughly 0.05 eV. (+1/0) is shallow: no deeper state of its electron was found, and a hydrogen-like model with a calculated band mass of 0.31 free-electron masses binds it by roughly 0.012 eV. No negative state was found to be stable in the gap.", "Counting from the valence-band top, the study from r²SCAN's energies, in the same gap, has (+2/+1) shallow, about 0.05 eV from the conduction-band bottom by a hydrogen-like model; (+1/0) shallow, about 0.012 eV from the conduction-band bottom by a hydrogen-like model.", "At a charge of +2, it has 4 N at 2.53 to 2.64 Å and 3 Sr at 2.87 to 2.93 Å, and one Sr atom has moved 1.5 Å away from it.", "In HSE06 some of the charge is in a band at a charge of +1, so that state is left out.", "No run was made at a negative charge, since the search stops where PBEsol shows no level of the defect's own for more electrons, so such a state isn't ruled out.", "These further numbers aren't settled. A state at a charge of +1 isn't counted, since some of the charge is in a band. If it is counted, then by HSE06's own states, at +2 and +1, (+2/+1) lies 0.17 eV inside the conduction band. The energy of so spread an electron depends on the cell. At its one k-point, the perfect crystal's lowest empty level lies 0.43 eV above the conduction-band bottom, and the electron gains up to 0.06 eV by exchange with itself."], "on_the_method": {"known_error": "This sort of defect wasn't checked systematically, but donors' levels deeper than 0.1 eV were 0.3 eV from measured ones on average, and anion vacancies' 0.5 eV."}}, "run_times": {"this_property": ["Our DFT code, r²SCAN single point (56 atoms, 8 k-points): 30 s on 4 vCPUs (AMD EPYC).", "Our DFT code, HSE06 single point with band energies (56 atoms, 6 k-points, bands at 1 k-point): 3.9 min on 32 vCPUs (AMD EPYC).", "Our DFT code, r²SCAN single point with band energies (56 atoms, 45 k-points, bands at 4 k-points): 21 s on 16 vCPUs (AMD EPYC).", "Our DFT code, r²SCAN DFPT Γ-point phonons, permittivity and Born charges with their ground state (56 atoms, 16 k-points, further k-points of its own for the field's response): 6.5 min on 16 vCPUs (AMD EPYC).", "pydefect, finite-size charge corrections, 7 runs: 2 to 3 s each on 4 vCPUs (AMD EPYC), summing to 16 s.", "Its runs, timed or not, include those on the perfect crystal, and the semilocal search for the defect's structures."]}}